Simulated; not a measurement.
{"formula": "Ti3NbMn8", "space_group": "P3m1", "property": "relaxed structure and formation energy", "method": {"name": "r²SCAN", "program": "dft", "known_error": "On magnetic metals in our tests, it missed measured formation enthalpies by 0.08 eV per atom and volumes by 2% on average. Its competing phases and elements may have used any of our builds. Put on one zero, their energies agreed within 0.13 meV per atom in nine of ten, but about one magnetic run in fifty ended in another state."}, "notes": ["A learned potential took the relaxation's first steps, and DFT finished it. No distortion of lower symmetry was looked for, except any that an order of spins or orbitals brings, so the crystal may be unstable against one.", "In our tests the cohesive energies of 22 transition metals missed by 0.4 eV per atom on average, and a compound carries its elements' errors in proportion.", "The states at the Fermi level are averaged over about 0.1 eV.", "A label such as Ti1 counts that element's sites, in the structure's order.", "The formation energy is relative to ω-Ti (lower in r²SCAN than its usual form), bcc Nb and antiferromagnetic δ-Mn (lower in r²SCAN than its usual form).", "A non-collinear magnetic order, of which none was calculated, may be lower.", "r²SCAN can give a metal moments that are too large, or that the real one lacks, and can choose the wrong order."], "caution": "Some of these results are doubtful; see the notes after them.", "structure": {"cell": {"a": 5.003, "c": 7.944}, "sites": [["Ti", "1a", 0, 0, 0], ["Ti", "1a", 0, 0, 0.3595], ["Ti", "1b", "1/3", "2/3", 0.4962], ["Nb", "1b", "1/3", "2/3", 0.8579], ["Mn", "1c", "2/3", "1/3", 0.4291], ["Mn", "1c", "2/3", "1/3", 0.9293], ["Mn", "3d", 0.4948, 0.5052, 0.1796], ["Mn", "3d", 0.8386, 0.1614, 0.6776]], "relaxed_in": "r²SCAN", "before_relaxation": {"source": "a guess, made by putting other elements into another crystal's structure, and relaxing or resizing it with learned potentials", "space_group": "P3m1", "cell": {"a": 5.115, "c": 7.921}, "sites": [["Ti", "1a", 0, 0, 0], ["Ti", "1a", 0, 0, 0.3905], ["Ti", "1b", "1/3", "2/3", 0.4975], ["Nb", "1b", "1/3", "2/3", 0.8813], ["Mn", "1c", "2/3", "1/3", 0.4415], ["Mn", "1c", "2/3", "1/3", 0.9447], ["Mn", "3d", 0.4961, 0.5039, 0.1892], ["Mn", "3d", 0.8365, 0.1635, 0.6952]]}}, "values": {"formation_energy_eV_per_atom": -0.113, "energy_above_hull_meV_per_atom": 1, "cohesive_energy_eV_per_atom": 3.97, "band_gap_eV": 0.0, "states_at_fermi_level_per_eV_per_atom": 0.52, "unenhanced_sommerfeld_coefficient_mJ_per_K2_per_mol_of_atoms": 1.22, "density_g_per_cm3": 6.52, "volume_Å3_per_atom": 14.35, "magnetic_order": "antiferromagnetic", "kind_of_order_is_decided_in_this_method": true, "net_moment_μB_per_formula_unit": 0.0, "dimensions_of_bonding": 3, "is_polar": true, "nearest_neighbours_Å": {"Mn–Mn": 2.42, "Ti–Ti": 2.86, "Ti–Nb": 2.87}, "neighbours": {"Ti1": "1 Ti at 2.86 Å, 12 Mn (6 at 2.88, 3 at 2.92 and 3 at 2.94 Å) and 3 Nb at 3.10 Å", "Ti2": "4 Ti (1 at 2.86 and 3 at 3.09 Å) and 12 Mn (6 at 2.88, 3 at 2.89 and 3 at 2.94 Å)", "Ti3": "1 Nb at 2.87 Å, 12 Mn (3 at 2.88, 6 at 2.89 and 3 at 2.94 Å) and 3 Ti at 3.09 Å", "Nb": "4 Ti (1 at 2.87 and 3 at 3.10 Å) and 12 Mn (6 at 2.88, 3 at 2.91 and 3 at 2.94 Å)", "Mn1": "6 Mn (3 at 2.47 and 3 at 2.48 Å) and 6 Ti at 2.94 Å [icosahedron]", "Mn2": "6 Mn (3 at 2.48 and 3 at 2.49 Å), 3 Ti at 2.94 Å and 3 Nb at 2.94 Å [icosahedron]", "Mn3": "6 Mn (2 at 2.42, 2 at 2.48 and 2 at 2.58 Å), 5 Ti at 2.88 Å and 1 Nb at 2.91 Å [icosahedron]", "Mn4": "6 Mn at 2.42 to 2.58 Å, 2 Nb at 2.88 Å and 4 Ti (3 at 2.89 and 1 at 2.92 Å) [icosahedron]"}, "lowest_mixture_of_other_formulas": [{"formula": "TiMn2", "space_group": "P6_3/mmc", "share_of_atoms": 0.75, "formation_energy_eV_per_atom": -0.134, "structure_is_from": "the Materials Project"}, {"formula": "NbMn2", "space_group": "P6_3/mmc", "share_of_atoms": 0.25, "formation_energy_eV_per_atom": -0.055, "structure_is_from": "the Materials Project"}], "energy_above_that_mixture_meV_per_atom": 1}, "notes_on_the_results": {"notes": ["The hull is built from a list of measured and predicted phases of these elements, in the same method. Most of those were relaxed by a learned potential and then loosely by DFT, which in a few left the potential's cell as it was. Where a further search of such a phase's structure and magnetic order ended lower and lowers the hull, that result counts.", "Without a learned potential's first steps, DFT ends in a similar structure, which isn't clearly lower.", "Another structure of this formula, one built by analogy with a form of NbRe₃Mn₈, in space group P3m1 too, with much the same sites, lies 36 meV per atom above the crystal.", "In its magnetic order, a distortion strains the crystal by up to 1.5% and shifts atoms by up to 0.10 Å, which is averaged out in the structure that is given."]}, "run_times": {"relaxation_and_ground_state": ["The learned potential PET-OMat, first guess at the structure, which DFT may not use (12 atoms): 5 s on 4 vCPUs (AMD EPYC).", "r²SCAN single point, 5 runs (12 atoms, spin-polarised): from 46 s to 3.2 min (both of those: 75 k-points) on 4 vCPUs (AMD EPYC), summing to 9.0 min.", "r²SCAN relaxation, 21 runs: from 9 s (12 atoms, 288 k-points, 2 steps) to 90 s (12 atoms, 288 k-points, spin-polarised, 8 steps) on 16 vCPUs (AMD EPYC), summing to 17 min.", "r²SCAN single point, 62 runs (12 atoms, light settings): from 21 s (288 k-points) to 55 s (288 k-points, spin-polarised) on 4 vCPUs (AMD EPYC), summing to 37 min.", "r²SCAN single point, 92 runs (spin-polarised): from 15 s (24 atoms, 144 k-points, light settings) to 91 s (12 atoms, 600 k-points) on 16 vCPUs (AMD EPYC), summing to 44 min.", "r²SCAN single point with band energies (24 atoms, 240 k-points, bands at 195 k-points, spin-polarised): 3.6 min on 16 vCPUs (AMD EPYC).", "Together these used 20 vCPU-hours."]}}